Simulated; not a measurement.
{"formula": "ZrO2", "space_group": "Pca2_1", "property": "point defect", "of": {"defect": "Mo on Zr's site"}, "method": {"name": "DD-RSH-CAM supercell at one k-point, with the atoms relaxed from where r²SCAN left them after a search in PBEsol, and corrected for its size, with r²SCAN's changes of energy in a larger supercell of 192 atoms", "program": "VASP 6.6.1, with our DFT code for the band gap and the permittivities, and pydefect 0.10.1 for the correction", "known_error": "Only four levels of V to Ni in semiconductors were checked, which were 0.5 eV from measured ones on average and up to 1.2; those tests had no larger supercell, no relaxation in the hybrid and no 4d or 5d guest. This method failed a later check on impurities of many sorts, though it would have passed without the cases in Ge. It missed 6 of 24 measured levels, and we allowed at most a fifth. With each missed one put at a band edge, it was off by 19% of the gap on average, and a guess of mid-gap by 28%. That leaves out 82 more, which it hadn't settled or hadn't been run for. Of the 17 in hosts other than Ge it missed 3, and was off by 14%, against that guess's 25%."}, "notes": ["Charges from +2 to −4 were calculated, in a supercell of 96 atoms whose images lie 10.6 Å apart. There, at one mean-value k-point, away from Γ, VASP relaxed 62 defect structures with PBEsol, and then, with r²SCAN, the best at each charge that the defect held. A relaxation stops, often at its first step in the second functional, once it is predicted to gain under 4 meV more in the first or 8 meV in the second, and that gain is counted. One that runs out of steps may have up to 50 meV left. The size correction (after Kumagai and Oba) uses a static permittivity of 22 to 28 by axis.", "Where Mo has a partly filled d or f shell, its levels are less sure, since its starting structures and spins come from semilocal functionals, and a hybrid too can misplace such a shell.", "Each charge's spin was chosen at a k-point that splits degenerate levels, and in PBEsol unless another came close there, so a higher one may be the true one. Only the nearest neighbours are listed, so longer bonds may be left out.", "The remaining notes are on the crystal's structure and ground state.", "The gap in r²SCAN is typically 20 to 30% too narrow, by our tests."], "structure": {"cell": {"a": 5.287, "b": 5.073, "c": 5.098}, "sites": [["Zr", "4a", 0.0306, 0.2336, 0], ["O", "4a", 0.1342, 0.4323, 0.3582], ["O", "4a", 0.2294, 0.9637, 0.7512]], "relaxed_in": "r²SCAN", "starting_structure": "a calculated one from the Materials Project"}, "values": {"host_band_gap_eV": 6.44, "stable_charges": [2, 1, 0, -1, -2, -4], "further_charges_may_be_stable": true, "transition_levels": [{"charges": "+2/+1", "above_valence_band_eV": 2.75, "below_conduction_band_eV": 3.69}, {"charges": "+1/0", "above_valence_band_eV": 2.92, "below_conduction_band_eV": 3.53}, {"charges": "0/-1", "above_valence_band_eV": 4.18, "below_conduction_band_eV": 2.26}, {"charges": "-1/-2", "above_valence_band_eV": 5.88, "below_conduction_band_eV": 0.56}, {"charges": "-2/-4", "above_valence_band_eV": 5.99, "below_conduction_band_eV": 0.46}], "capture_of_a_carrier": {"charge_before": 1, "captures": "electron", "zero_phonon_line_eV": 3.53, "relaxation_energy_eV": 1.06, "mean_phonon_energy_meV": 79, "huang_rhys_factor": 13.4, "classical_barrier_to_nonradiative_capture_eV": 1.44, "emission_peak_if_radiative_eV": 2.47, "emission_width_at_300_K_eV": 0.71}}, "ground_state": {"method": "r²SCAN", "program": "our DFT code", "energy_above_hull_meV_per_atom": 17, "magnetic_order": "none"}, "notes_on_the_results": {"notes": ["VASP then relaxed the perfect cell and seven of the defect's structures in DD-RSH-CAM, on the same lattice. The perfect cell's atoms moved by up to 0.06 Å, which gained 0.17 eV, and the defect's structures were given the same moves beforehand. The valence-band top is the perfect cell's highest level, moved by r²SCAN's step from its k-point to the true top. The gap of 6.44 eV is DD-RSH-CAM's by our DFT code on r²SCAN's structure, plus the 0.04 eV by which relaxing widened it at the cell's k-point. DD-RSH-CAM's share of exact exchange falls from 100% at short range to 20% at long range, which is the inverse of the crystal's electronic permittivity, and is half way between at 0.3 Å. Where a band edge is made of d levels whose shell isn't full, DD-RSH-CAM's gap can be far too wide: by 1 to 3 eV in the monoxides from MnO to NiO (Liu et al., 2020, J. Phys.: Condens. Matter 32, 015502). In our tests it is 0.7 eV too wide in TiO₂, whose shell is empty, and in LiCoO₂, whose cobalt has no moment, it is 6.5 eV where HSE06 gives 4.2.", "With r²SCAN, VASP also relaxed the states that are stable or nearly so in a larger supercell, of 192 atoms whose images lie 14.4 Å apart, and corrected them likewise. That changed their energies by +0.02 eV at +2, −0.01 eV at +1, 0.00 eV at 0, −0.01 eV at −1, +0.01 eV at −2, +0.07 eV at −3 and +0.09 eV at −4. DD-RSH-CAM wasn't run in that cell, and its energies at those charges are given the same changes.", "As the Fermi level rises through the gap, the defect's charge goes from +2 to +1, then 0, then −1, then −2, then −4. (+2/+1) lies 2.75 eV above the valence-band top and 3.69 eV below the conduction-band bottom. (+1/0) lies 2.92 eV above the valence-band top and 3.53 eV below the conduction-band bottom. (0/−1) lies 4.18 eV above the valence-band top and 2.26 eV below the conduction-band bottom. (−1/−2) lies 5.88 eV above the valence-band top and 0.56 eV below the conduction-band bottom. (−2/−4) lies 5.99 eV above the valence-band top and 0.46 eV below the conduction-band bottom. It takes more than one electron at once, but there the charge −3 lies 0.07 eV higher, so near that a negative U isn't shown.", "Counting from the valence-band top, the study from r²SCAN's energies, in HSE06's gap of 5.5 eV, has (+2/+1) at 2.49 eV; (+1/0) at 2.73 eV; (0/−1) at 3.94 eV; (−1/−2) at 4.94 eV; (−2/−3) at 5.03 eV; (−3/−4) at 5.21 eV. That puts (+2/+1) 3.01 eV, (+1/0) 2.76 eV, (0/−1) 1.55 eV, (−1/−2) 0.55 eV, (−2/−3) 0.47 eV and (−3/−4) 0.29 eV below HSE06's conduction-band bottom.", "At a charge of +2, it has 7 O at 1.73 to 2.41 Å, where Zr had 7 O at 2.04 to 2.32 Å. At a charge of +1, with one unpaired electron and 89% of the atoms' spin on one Mo, it has 7 O at 1.88 to 2.31 Å, where Zr had 7 O at 2.04 to 2.32 Å. At a charge of 0, with two unpaired electrons and 95% of the atoms' spin on one Mo, it has 7 O at 2.02 to 2.34 Å, where Zr had 7 O at 2.04 to 2.32 Å. At a charge of −1, with three unpaired electrons and 94% of the atoms' spin on one Mo, it has 6 O at 2.06 to 2.25 Å, where Zr had 7 O at 2.04 to 2.32 Å (of which 1 O is now 2.81 Å away), and lies 0.3 Å off the site. At a charge of −2, with two unpaired electrons and 87% of the atoms' spin on one Mo, it has 6 O at 2.07 to 2.25 Å, where Zr had 7 O at 2.04 to 2.32 Å (of which 1 O is now 3.00 Å away), and lies 0.4 Å off the site.", "The defect's own relaxation in DD-RSH-CAM gained 0.13 eV at +2, 0.04 eV at +1, 0.01 eV at 0, 0.02 eV at −1, 0.05 eV at −2, 0.08 eV at −3 and 0.10 eV at −4.", "At a charge of +1 the defect can capture an electron from the conduction-band bottom, which frees 3.53 eV. The atoms then move, by 1.8 amu^½ Å in mass-weighted distance, and give 1.06 eV to phonons, so the emission peaks at 2.47 eV. Of that relaxation, 0.31 eV is the correction for the cell's size, mostly for the ions' polarisation beyond it. The motion and its forces are only those within the cell. By the forces that set off that motion, the phonons' mean energy is 79 meV, and so the Huang–Rhys factor is 13. That makes the band 0.68 eV wide at half its height in the cold, and 0.71 eV at 300 K. The two states' parabolas cross 1.4 eV up, which is the classical barrier to capture without light. Any error in DD-RSH-CAM's gap passes into these energies. Stiff modes rule the phonons' mean energy, so the Huang–Rhys factor is a lower bound. This isn't the light of a transition within Mo's own d or f shells, which wasn't calculated. This hybrid's light wasn't checked against measurement.", "The charge +1 is stable by only 0.08 eV, which is within this method's error, so it may not be stable at all. In the study in r²SCAN, the last electron at a charge of −4 is bound hardly more deeply, if at all, than one that traps itself in the perfect crystal, which gains perhaps 0.28 eV with its self-interaction avoided. So it may belong or pass to the host, and that charge may not be stable.", "The functionals r²SCAN, HSE06 and DD-RSH-CAM agree that this defect can turn positive (a donor level) or negative (an acceptor level), but not on its charges: in r²SCAN and HSE06 it is stable at a charge of +2, +1, 0, −1, −2, −3 and −4; in DD-RSH-CAM at +2, +1, 0, −1, −2 and −4. A level counts here however deep it is, and needn't dope the crystal. Further charges may be stable in DD-RSH-CAM. Of the levels that can be compared, (0/−1) differs most: r²SCAN, HSE06 and DD-RSH-CAM put it 72%, 69% and 65% of the way up their gaps, and differ by 7% of the gap. These results aren't independent: each hybrid starts from r²SCAN's structures and spins and tries no other charge, and r²SCAN takes HSE06's band edges.", "Across a series of dopants on Zr's site in this crystal, r²SCAN, HSE06 and DD-RSH-CAM agree on the trend of the levels that all three give as values. Among 12 dopants, 24 pairs of those levels have the same charges and lie at least 5% of the gap apart in some functional, and all three put 24 of these pairs in the same order. That leaves out any level that one of them doesn't settle, on which they may agree less. On whether a dopant can turn positive, negative, both or neither anywhere in the gap, they agree for 9 of the 10 whose stable charges all three give.", "The remaining notes are on the crystal's structure and ground state.", "The crystal lies 17 meV per atom above another structure of this formula, a measured one (COD 2300296) in space group P2_1/c."]}, "run_times": {"this_property": ["Our DFT code, r²SCAN DFPT permittivity and Born charges with their ground state (12 atoms, 72 k-points, further k-points of its own for the field's response): 13 s on 16 vCPUs (Intel Xeon).", "Our DFT code, RPA@r²SCAN dielectric matrix at one q-point with its ground state (12 atoms, 4 k-points, 1,227 empty bands, 150 eV screening cutoff): 19 s on 16 vCPUs (AMD EPYC).", "Our DFT code, DD-RSH-CAM single point (12 atoms, 36 k-points): 30 s on 16 vCPUs (Intel Xeon).", "Our DFT code, DD-RSH-CAM's screened stand-in single point with band energies (12 atoms, 36 k-points, bands at 8 k-points): 47 s on 16 vCPUs (Intel Xeon).", "Our DFT code, r²SCAN single point (12 atoms, 72 k-points): 4 s on 4 vCPUs (AMD EPYC).", "Our DFT code, HSE06 single point with band energies (12 atoms, 36 k-points, bands at 8 k-points): 55 s on 16 vCPUs (Intel Xeon).", "Our DFT code, r²SCAN single point with band energies (12 atoms, 128 k-points, bands at 4 k-points): 6 s on 4 vCPUs (AMD EPYC).", "Our DFT code, r²SCAN DFPT Γ-point phonons, permittivity and Born charges with their ground state (12 atoms, 72 k-points, further k-points of its own for the field's response): 13 s on 16 vCPUs (AMD EPYC).", "pydefect, finite-size charge corrections, 65 runs: 2 to 4 s each on 4 vCPUs (AMD EPYC), summing to 2.8 min.", "Its runs, timed or not, include those on the perfect crystal, and the semilocal search for the defect's structures."]}}